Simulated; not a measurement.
{"property": "capture of carriers at a defect's level", "host": "bixbyite In₂O₃", "formula": "In2O3", "space_group": "Ia-3", "defect": "As on a site of O", "symbol": "As_O", "level": "(+4/+3)", "series": ["Capture at the levels of As_O in bixbyite In₂O₃", "Capture at the (+4/+3) level of As_O in bixbyite In₂O₃, alone and with a neighbouring defect", "Capture at the (+4/+3) level of defects on a site of O in bixbyite In₂O₃", "Capture at the (+4/+3) level of As on an anion's site, in several hosts"], "method": "Every value is calculated by DFT, and not measured, in our plane-wave PAW DFT code. Each is under its method's name: the screened hybrid HSE06; DD-r²SCAN, which is r²SCAN with a share of 1/ε∞ = 0.232 of unscreened exact exchange; the middle-range hybrid HISS; or plain r²SCAN, whose gap is too narrow. The cell has 160 sites, on r²SCAN's lattice, with one mean-value k-point and smooth cutoffs centred on 510 eV (HSE06 and HISS) and 540 eV (DD-r²SCAN and r²SCAN). Each charge's start came from a search of many sites, shapes and spins in r²SCAN and HSE06. HSE06 relaxed those starts. To find two states that a downhill path joins, one charge's structure is then given the other charge and relaxed. Each method relaxed both states at those spins, and followed each along the line through the minima, with closed shells kept unpolarised. Lower electronic states were searched for at both minima's structures, and not at the other points. The points take a looser SCF tolerance than the default, which moved a test's energy by under 0.2 meV. Where the carrier leaves its orbital on the defect, the difference of the two curves is extended as a straight line. Levels have Kumagai and Oba's correction (Phys. Rev. B 89, 195205), and count from that method's own band edges. The ions beyond the cell are added, as a second vibration that a point charge displaces, to the relaxation energies, Huang–Rhys factors, light, barriers and cross-sections. Cross-sections follow Alkauskas, Yan and Van de Walle (Phys. Rev. B 90, 075202), on each method's anharmonic curves. All take HSE06's electron–phonon coupling with the bands within 26 meV of the edge, uncorrected for the cell's charge, and a point charge's Sommerfeld factor at HSE06's harmonic mean mass. That analysis is by our own code. There is no spin–orbit coupling, dispersion term, vibrational entropy or narrowing of the gap by vibrations.", "lab_check": {"result": "This kind missed most of the marks that were set before it was compared with measurements. Only its levels passed. The figures are HSE06's, mostly for Si, Ge and GaN, and no gate oxide or silicon nitride was checked.", "levels": "Passed in HSE06 and DD-r²SCAN, and missed in the other two. 55 of 57 were found, and missed by 0.13 eV on average (10% of the gap), and by up to 0.67. DD-r²SCAN's missed by 0.13, HISS's by 0.18 and r²SCAN's by 0.28. Differences within a host missed by 0.14 eV, which is 90% of their mean size, though those over 0.2 eV had the right sign in 93% of pairs. The only three in oxides (Ga₂O₃ and ZnO) were all about 0.4 eV too shallow (34 to 71% of their depth). HSE06's gaps of GaN and AlN are 8% too narrow, and the other hybrids' 5 to 16% too wide. Oxides' gaps may be further off.", "relaxation_energies": "Missed. 20 were too large by 0.17 eV on average (53% of the measured mean), as an offset and not a factor, and the other hybrids' were larger still. In GaN about 0.07 eV of that comes from how the measured ones are defined. Changes within a host were good to 28%, and those over 0.1 eV had the right sign in 96% of pairs. Ten phonon energies were 37% too low, largely as they leave out the ions beyond the cell.", "light": "Missed. All 16 energies were too low, by 0.45 eV on average (17%; DD-r²SCAN's missed by 12% and HISS's by 11%) and by up to 1.3 in ZnO, though changes over 0.2 eV within a host all had the right sign. Ten widths in GaN were within 11% on average, but their order was unreliable.", "cross_sections": "Missed badly. 30 of 44 got a value. The 16 that release under three times their relaxation energy were off by a median factor of 10, and by up to 10⁵. The other 14 were off by a median factor of about 6,000, and by up to 10¹⁰ or more, nearly all too low, as were all 7 at attractive centres.", "barriers": "Missed. The cross-sections' own had a value for only 11, which missed by 0.02 eV on average, or as much as their size. Of the 16 classical barriers on the curves, 8 were under 0.1 eV, and the rest were 0.12 to 2.3 eV. So a high barrier or a small cross-section here doesn't show that the real capture is slow."}, "known_error": "A random sample, of 69 levels of 25 defects, was repeated in HSE06 in a cell about twice as large, at one k-point. In gaps over 2 eV the levels moved by 0.3% of the gap on average, the relaxation energies by 1.5% of their mean and the barriers by 5% of theirs. In narrower gaps those were 1.3%, 7% and 27%, the last mostly in a few cases. Cross-sections typically moved under twofold, but at worst by over 10⁵ (in Ge). By the later, fuller set of those repeats, about one in nine distances between the minima, and one in seven Huang–Rhys factors, moved by 10% or more. Searching 26 crossings in all coordinates changed their barriers by about 20% of their mean, and lowered 5 by over 0.1 eV. In a small cell, VASP's HSE06 repeated 172 sums of the two relaxation energies to 0.3% of their mean in the wider gaps, and to 0.5% in the narrower. In one more it ended in another electronic state, and was 55% higher. A barrier that rests on an extended curve is rough. Searching 47 defects again, with three times the random moves, found a state that was over 0.1 eV lower at 5 of their 154 stable charges (3%), all in oxides.", "definitions": "Q is the mass-weighted distance along the straight line from the higher charge's minimum (x = 0) to the lower's (x = 1). A charge's relaxation energy is its energy at the other's structure above its own minimum. Its phonon energy is from the cell's curvature along Q about that minimum, and its Huang–Rhys factor counts the phonons in its relaxation. A barrier on the curves is the least classical energy at which the two states meet, with the carrier at its band's edge. Tunnelling or a crossing off the line can make a real activation energy far lower, and a repulsive centre's field adds to it. Marcus's is (released − λ)²/4λ, for the mean relaxation energy λ, where the two are within twofold. A capture is inverted if it releases more than the final charge's relaxation energy. Light's energies are vertical ones, between the level and that band's edge. They're given where they lie in the gap and both charges keep the carrier on the defect, and don't show that it glows. A width is at half height, for a Gaussian. It takes one vibration along the line for all those in the cell, and so is narrower than they would give wherever soft and stiff ones both take part. A cross-section is for direct capture by many phonons alone, into one final structure, and is the coefficient over √(3kT/m), with the density-of-states mass. It leaves out capture through excited or hydrogen-like states, other vibrations, Auger capture and light, so a real one can be far larger. The carrier is taken to be in its band, though many oxides trap holes by themselves. A host's atom between the sites, with an empty site beside it, has sometimes just swung aside by about 1 Å, with its bonds whole. A small v is a vacancy.", "notes_with_values_in_HSE06_unless_they_name_another_method": ["In this host HSE06 traps a hole with no defect, about 0.12 eV from its band's edge. So a defect binds one only by as much as its level is deeper than that."], "band_gap_eV": {"HSE06": 2.6, "DD-r²SCAN": 3.52, "HISS": 3.55, "r²SCAN": 1.67}, "level_above_valence_band_eV": {"HSE06": 1.43, "DD-r²SCAN": 1.93, "HISS": 1.9, "r²SCAN": 0.76}, "distance_between_the_minima_u½Å": {"HSE06": 4.83, "DD-r²SCAN": 4.82, "HISS": 4.41, "r²SCAN": 4.39}, "longest_move_of_an_atom_Å": {"HSE06": 0.33, "DD-r²SCAN": 0.33, "HISS": 0.3, "r²SCAN": 0.29}, "part_of_each_relaxation_energy_from_ions_beyond_the_cell_eV": 0.22, "states": [{"charge": 4, "net_spin_μB": 1, "structure_in_HSE06": "One In lies between the sites, with 6 O at 2.10 to 2.59 Å, 1 As at 2.75 Å and 1 In at 2.88 Å. One As lies between the sites, with 2 O at 1.76 to 1.77 Å and 1 In at 2.75 Å. A 6-fold site of In is empty, 1.68 Å from the In and 1.08 Å from the As. A 4-fold site of O is empty, 3.29 Å from the In and 1.78 Å from the As. The two empty sites are 2.18 Å apart. Those two atoms are 2.75 Å apart.", "relaxation_energy_eV": {"HSE06": 0.95, "DD-r²SCAN": 1.0, "HISS": 1.04, "r²SCAN": 0.85}, "phonon_energy_meV": {"HSE06": 17, "DD-r²SCAN": 17, "HISS": 18, "r²SCAN": 17}, "Huang_Rhys_factor": {"HSE06": 47.0, "DD-r²SCAN": 49.0, "HISS": 47.0, "r²SCAN": 39.0}}, {"charge": 3, "net_spin_μB": 0, "structure_in_HSE06": "One In lies between the sites, with 4 O at 2.13 to 2.29 Å and 1 As at 2.53 Å. One As lies between the sites, with 2 O at 1.81 to 1.82 Å and 2 In at 2.53 to 2.83 Å. A 6-fold site of In is empty, 1.42 Å from the In and 1.15 Å from the As. A 4-fold site of O is empty, 2.96 Å from the In and 1.70 Å from the As. The two empty sites are 2.18 Å apart. Those two atoms are 2.53 Å apart.", "relaxation_energy_eV": {"HSE06": 0.95, "DD-r²SCAN": 1.05, "HISS": 1.13, "r²SCAN": 0.75}, "phonon_energy_meV": {"HSE06": 18, "DD-r²SCAN": 19, "HISS": 21, "r²SCAN": 18}, "Huang_Rhys_factor": {"HSE06": 43.0, "DD-r²SCAN": 46.0, "HISS": 46.0, "r²SCAN": 32.0}}], "electron_capture": {"reaction": "As_O(+4) + e⁻ → As_O(+3)", "centre": "attractive", "energy_released_eV": {"HSE06": 1.18, "DD-r²SCAN": 1.59, "HISS": 1.65, "r²SCAN": 0.91}, "barrier_rests_on_an_extended_curve_in": "HSE06, DD-r²SCAN, HISS and r²SCAN", "barrier_on_the_curves_eV": {"HSE06": 0.02, "DD-r²SCAN": 0.09, "HISS": 0.06, "r²SCAN": 0.01}, "Marcus's_barrier_eV": {"HSE06": 0.01, "DD-r²SCAN": 0.08, "HISS": 0.07, "r²SCAN": 0.0}, "emitted_light_eV": {"HSE06": 0.23, "DD-r²SCAN": 0.54, "HISS": 0.52, "r²SCAN": 0.16}, "its_width_at_0_K_eV": {"DD-r²SCAN": 0.38, "HISS": 0.41}, "absorbed_light_that_frees_the_carrier_eV": {"HSE06": 2.12, "DD-r²SCAN": 2.59, "HISS": 2.69}, "direct_multiphonon_cross_section_at_300_K_cm²": {"HSE06": 5.5e-14, "DD-r²SCAN": 7.2e-15, "HISS": 1.1e-14, "r²SCAN": 6.1e-14}, "its_range_among_the_hybrids_in_decades": 0.9, "in_HSE06": {"coupling_eV_per_u½Å": 0.0092, "coupling_taken_at": "As_O(+3)", "Sommerfeld_factor_at_300_K": 29.0, "coefficient_at_300_K_cm³_per_s": 1.4e-06, "cross_section_cm²": {"150 K": 9.3e-14, "450 K": 3.9e-14}, "its_activation_energy_near_300_K_eV": -0.02}}, "hole_capture": {"reaction": "As_O(+3) + h⁺ → As_O(+4)", "centre": "repulsive", "energy_released_eV": {"HSE06": 1.43, "DD-r²SCAN": 1.93, "HISS": 1.9, "r²SCAN": 0.76}, "barrier_on_the_curves_eV": {"HSE06": 0.08, "r²SCAN": 0.0}, "Marcus's_barrier_eV": {"HSE06": 0.06, "DD-r²SCAN": 0.2, "HISS": 0.15, "r²SCAN": 0.0}, "emitted_light_eV": {"HSE06": 0.48, "DD-r²SCAN": 0.93, "HISS": 0.86}, "its_width_at_0_K_eV": {"HSE06": 0.38, "DD-r²SCAN": 0.39, "HISS": 0.41}, "absorbed_light_that_frees_the_carrier_eV": {"HSE06": 2.38, "DD-r²SCAN": 2.98, "HISS": 3.03, "r²SCAN": 1.51}, "doubts_on_the_cross_section": "The coupling along the line is very weak, as it is where symmetry forbids it, so other vibrations, or a band just past the edge, may carry the capture. A point charge overstates the repulsion of so heavy or weakly screened a carrier.", "direct_multiphonon_cross_section_at_300_K_cm²": {"HSE06": "under 1e-24", "DD-r²SCAN": "under 1e-24", "HISS": "under 1e-24", "r²SCAN": "under 1e-24"}, "in_HSE06": {"coupling_eV_per_u½Å": 0.0009, "coupling_taken_at": "As_O(+4)", "Sommerfeld_factor_at_300_K": 6.1e-14}}, "agreement_between_methods": {"the_level_lies": {"in the gap's upper half": "HSE06, DD-r²SCAN and HISS", "in the gap's lower half": "r²SCAN"}, "the_lower_barrier_on_the_curves_is": {"the electron's": "HSE06, DD-r²SCAN and HISS", "neither, within 0.05 eV or both too high": "r²SCAN"}, "the_electron's_capture_is": {"inverted": "HSE06, DD-r²SCAN, HISS and r²SCAN"}, "the_hole's_capture_is": {"inverted": "HSE06, DD-r²SCAN and HISS", "not inverted": "r²SCAN"}, "range_of_λ_among_the_hybrids_as_percent_of_its_mean": 14}, "atoms_in_HSE06": {"orbital_that_takes_the_carrier": "By Löwdin's projections at x = 0.5 and one k-point, which can make like atoms differ, it has 46% on As1 (mostly p), 6% on O2 (mostly p), 6% on In1 (mostly p), 6% on O1 (mostly p) and 5% on O5 (mostly p), and 2% on the half of the atoms that is furthest from the defect.", "bonds_and_near_distances_that_change_most_Å_from_+4_to_+3": ["In1–O7 2.474 → 2.930", "In1–O10 2.588 → 2.990", "In1–As1 2.748 → 2.532", "In2–As1 3.021 → 2.834", "In5–O6 2.505 → 2.668", "O7–In6 2.441 → 2.283"], "columns": "atom | place at x = 0, in Å from the defect's middle | move to x = 1, in Å | moments at x = 0 and 1, in μB | Bader charges likewise", "nearest_atoms": ["In1 | -1.21 -1.23 0.65 | 0.22 0.24 -0.01 | 0.07 0.00 | 1.83 1.72", "As1 | 0.37 0.42 -0.88 | 0.06 0.07 0.03 | 0.47 0.00 | 1.20 0.81", "O1 | -1.02 1.04 -1.75 | 0.00 0.05 0.02 | 0.07 0.00 | -1.26 -1.27", "O2 | 0.98 -0.98 -1.75 | 0.07 0.01 0.02 | 0.08 0.00 | -1.26 -1.26", "O3 | -1.77 -1.71 -1.32 | 0.01 0.01 0.09 | 0.03 0.00 | -1.28 -1.28", "O4 | 0.78 -1.75 1.12 | 0.07 -0.15 0.04 | 0.05 0.00 | -1.29 -1.30", "O5 | -1.75 0.77 1.11 | -0.11 0.12 0.09 | 0.05 0.00 | -1.28 -1.29", "In2 | 2.31 2.71 -0.47 | -0.05 -0.07 -0.04 | 0.04 0.00 | 1.89 1.84", "O6 | -1.57 -1.25 2.99 | 0.05 0.01 -0.14 | 0.00 0.00 | -1.32 -1.32", "In3 | -0.42 2.31 1.91 | -0.01 0.04 0.00 | 0.00 0.00 | 1.94 1.93", "O7 | -1.26 -3.69 0.94 | -0.01 -0.20 0.04 | 0.00 0.00 | -1.32 -1.32", "O8 | 1.05 3.58 1.02 | -0.02 0.02 -0.01 | 0.00 0.00 | -1.29 -1.29", "In4 | 2.03 -0.49 2.39 | 0.01 -0.04 0.00 | 0.00 0.00 | 1.93 1.92", "O9 | 0.71 1.04 3.13 | 0.00 -0.01 -0.04 | 0.00 0.00 | -1.29 -1.30", "O10 | -3.78 -1.58 0.62 | -0.14 -0.03 0.00 | 0.00 0.00 | -1.32 -1.32", "O11 | 3.33 1.07 -1.28 | 0.11 0.00 -0.04 | 0.04 0.00 | -1.30 -1.31", "In5 | -2.88 -2.51 4.72 | -0.02 -0.03 0.01 | 0.00 0.00 | 1.97 1.96", "In6 | -2.52 -5.36 2.19 | 0.01 -0.02 -0.02 | 0.00 0.00 | 1.97 1.98"]}, "curves_in_HSE06": {"columns": "x | Q in u½Å | the cell's energy in eV above its own minimum, of As_O(+4) | of As_O(+3). Brackets mark a point that the curve leaves out, as one charge's electrons are changing their state there or before it, and a dash one that wasn't obtained.", "points": ["-1.49 | -7.19 | 2.633 | –", "-1.15 | -5.56 | 1.434 | (2.305)", "-0.82 | -3.97 | 0.653 | (1.693)", "-0.44 | -2.12 | 0.163 | (1.218)", "0.00 | 0.00 | 0.000 | 0.725", "0.25 | 1.21 | 0.046 | 0.448", "0.50 | 2.42 | 0.181 | 0.213", "0.75 | 3.62 | 0.405 | 0.056", "1.00 | 4.83 | 0.723 | 0.000", "1.40 | 6.76 | 1.447 | 0.163", "1.76 | 8.49 | 2.342 | 0.622", "2.11 | 10.20 | (3.464) | 1.421", "2.47 | 11.93 | (4.734) | 2.621"]}, "host_crystal": {"primitive_cell_Å": ["5.0785 5.0785 5.0785", "5.0785 -5.0785 -5.0785", "-5.0785 5.0785 -5.0785"], "supercell_matrix": [[-1, 1, 0], [-1, -1, -2], [-1, -2, -1]], "nearest_image_Å": 14.4, "means_over_directions_in_r²SCAN": {"optical_permittivity": 4.31, "static_permittivity": 10.5, "mean_longitudinal_optical_phonon_meV": 70}, "masses_of_one_band_and_valley_in_HSE06": {"electron": {"density_of_states": 0.22, "harmonic_mean": 0.22}, "hole": {"density_of_states": 5.0, "harmonic_mean": 4.4}}}, "notes_on_the_results": {"notes_with_values_in_HSE06_unless_they_name_another_method": ["In As_O(+4), As has left its site.", "As_O(+4) is never the lowest charge (a negative U), by at least 0.21 eV: +5 and +3 are equal at 1.64 eV from the valence band's edge.", "In As_O(+3), As has left its site."]}, "run_times": ["HSE06 relaxation and search for lower electronic states in our DFT code, 3 runs (160 atoms): 22 to 29 s each on one H100.", "HSE06 in our DFT code: both charges' relaxations, the points of both curves, and the searches for lower electronic states (160 atoms): 214 s on one H100.", "HSE06 relaxation of the perfect supercell, and band edges in the primitive cell, in our DFT code (160 atoms): 18 s on one H200.", "HSE06 electron–phonon couplings with the band edges in our DFT code (160 atoms): 235 s on one H100.", "DD-r²SCAN in our DFT code: both charges' relaxations, the points of both curves, and the searches for lower electronic states (160 atoms): 270 s on one H100.", "DD-r²SCAN relaxation of the perfect supercell, and band edges in the primitive cell, in our DFT code (160 atoms): 17 s on one H100.", "HISS in our DFT code: both charges' relaxations, the points of both curves, and the searches for lower electronic states (160 atoms): 256 s on one H100.", "HISS relaxation of the perfect supercell, and band edges in the primitive cell, in our DFT code (160 atoms): 38 s on one H200.", "r²SCAN in our DFT code: both charges' relaxations, the points of both curves, and the searches for lower electronic states (160 atoms): 848 s on 32 vCPUs (AMD EPYC 9755).", "r²SCAN relaxation of the perfect supercell, and band edges in the primitive cell, in our DFT code (160 atoms): 28 s on 32 vCPUs (AMD EPYC)."]}